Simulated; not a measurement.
{"formula": "BiMnSbO6", "space_group": "P-31c", "property": "electronic permittivity and Born charges", "method": {"name": "HSE06 perturbation theory, with the ions held, on the structure from r²SCAN+U (U = 1.7 eV on Mn), in its magnetic order and averaged over that order's domains", "program": "dft", "known_error": "In our tests of HSE06 on 15 magnetic insulators, beside four in which it gave no value or didn't finish, the electronic permittivity was typically 6% from the measured one, and no crystal's mean error was much over 10%, except in two compounds of Eu, whose values were 20 and 51% too high."}, "notes": ["The indices and the reflectance, at normal incidence, hold well below the gap and above the vibrations, and the polarisability is by Clausius and Mossotti's relation. A single permittivity is a mean over directions, and the single index and the reflectance follow from the mean electronic permittivity. The principal indices are listed lowest first, and the birefringence is their spread.", "Tensors have x along a and y in the plane of a and b, and a Born tensor is that of the atom at its site's listed position, with a row for each direction of the field.", "The structure's stability wasn't tested in HSE06.", "The values leave out spin–orbit coupling.", "The remaining notes are on the crystal's structure and ground state.", "In our tests on oxides, the gap in r²SCAN with a U missed measured ones by 0.5 eV on average, and was about as often too wide as too narrow.", "With spin–orbit coupling a gap in r²SCAN+U is usually too narrow, so it needn't be nearer the real one than the gap without.", "r²SCAN+U can choose the wrong magnetic order, or give one to a crystal that really has none."], "caution": "Some of these results are doubtful; see the notes after them.", "structure": {"cell": {"a": 5.138, "c": 9.971}, "sites": [["Bi", "2b", 0, 0, 0], ["Mn", "2c", "1/3", "2/3", 0.25], ["Sb", "2d", "2/3", "1/3", 0.25], ["O", "12i", 0.0112, 0.3765, 0.1426]], "relaxed_in": "r²SCAN+U (U = 1.7 eV on Mn)", "starting_structure": "a guess, made by putting other elements into another crystal's structure, and relaxing or resizing it with learned potentials"}, "values": {"electronic_permittivity": 5.57, "refractive_index": 2.36, "principal_refractive_indices": [2.301, 2.388, 2.388], "birefringence": 0.087, "reflectance_below_the_gap": 0.164, "electronic_polarisability_Å3_per_formula_unit": 16.4, "electronic_permittivity_tensor": [[5.7, 0, 0], [0, 5.7, 0], [0, 0, 5.3]], "born_charges_e": [{"site": "Bi", "mean": 5.47, "tensor": [[4.95, 0.42, 0], [-0.42, 4.95, 0], [0, 0, 6.51]]}, {"site": "Mn", "mean": 4.36, "tensor": [[4.73, 0, 0], [0, 4.73, 0], [0, 0, 3.62]]}, {"site": "Sb", "mean": 4.81, "tensor": [[5.56, 0, 0], [0, 5.56, 0], [0, 0, 3.31]]}, {"site": "O", "mean": -2.44, "tensor": [[-2.24, -0.3, 0.21], [-0.34, -2.84, -1.42], [0.29, -1.38, -2.24]]}]}, "ground_state": {"method": "r²SCAN+U", "program": "dft", "energy_above_hull_meV_per_atom": 0, "magnetic_order": "antiferromagnetic"}, "notes_on_the_results": {"notes": ["Those differ slightly, which adds to the error of any difference between the runs, and can by itself fail a check.", "The field's first k-mesh was too coarse, so HSE06's response is from a finer one.", "The remaining notes are on the crystal's structure and ground state.", "The ground state's band edges weren't searched for again with spin–orbit coupling, so its gap with that may be too wide."]}, "run_times": {"this_property": ["HSE06 single point (36 atoms, 12 k-points, spin-polarised): 37 s on 16 vCPUs (AMD EPYC).", "HSE06 DFPT permittivity and Born charges with their ground state (36 atoms, 12 k-points, spin-polarised): 55 min on 32 vCPUs (AMD EPYC).", "PBEsol+U single point (36 atoms, 24 k-points, spin-polarised): 29 s on 4 vCPUs (AMD EPYC).", "PBEsol+U single point (36 atoms, 90 k-points, spin-polarised): 40 s on 16 vCPUs (Intel Xeon).", "PBEsol+U single point with band energies, 2 runs (36 atoms, 90 k-points, spin-polarised): 24 s (bands at 20 k-points) and 53 s (bands at 75 k-points) on 16 vCPUs (AMD EPYC).", "PBEsol+U DFPT permittivity and Born charges with their ground state (36 atoms, 12 k-points, spin-polarised): 5.7 min on 16 vCPUs (Intel Xeon).", "PBEsol+U DFPT permittivity and Born charges with their ground state (36 atoms, 54 k-points, further k-points of its own for the field's response, spin-polarised): 3.2 min on 16 vCPUs (AMD EPYC).", "HSE06 DFPT permittivity and Born charges with their ground state (36 atoms, 54 k-points, further k-points of its own for the field's response, spin-polarised): 32 min on 32 vCPUs (AMD EPYC).", "Together these used 49 vCPU-hours."]}}